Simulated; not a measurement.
{"series": "Al adatoms on faces of Ta", "what_changes": "the face", "about": "These values are gathered from the members' own records, and the series may have further members that aren't given here. A pair of members is compared in the methods that have both. The methods disagree on it if two put it in opposite orders, each by more than any stated margin, and it's otherwise too close to tell if one is within that margin. Signs are counted likewise. A percentage is null where the mean size is within the margin. Agreement between methods doesn't show that they're right.", "quantities": [{"quantity": "barrier for hopping, in the easiest direction, in eV", "methods_and_checks": ["Plane-wave PAW in the DFT code. Sites and paths were searched on a learned potential that was corrected to each member's first method, and were converged in every semilocal one, while any hybrid's values are single points. A barrier for hopping is the highest saddle on the lowest route that was found from the adatom's lowest site to a copy of it, less that site's energy. On flat faces, mostly of metals, r²SCAN+rVV10's barriers have a median error of 26% against 87 measurements, which misses our mark of 20%."], "members": [{"member": "Ta(100)", "r²SCAN+rVV10": 1.439, "PBEsol": 1.352, "RPBE": 1.27}, {"member": "Ta(110)", "r²SCAN+rVV10": 0.39, "PBEsol": 0.394, "RPBE": 0.375}], "agreement": {"margin": 0.02, "all methods": {"on_each_member's_sign": {"agree": 2, "disagree": 0}, "on_each_pair's_order": {"agree": 1, "disagree": 0}}, "PBEsol against r²SCAN+rVV10": {"on_each_member's_sign": {"agree": 2, "disagree": 0}, "on_each_pair's_order": {"agree": 1, "disagree": 0}, "mean_difference": -0.0415, "mean_absolute_difference_as_percent_of_the_mean_size": 5.0, "mean_absolute_difference_in_changes_between_members_as_percent_of_their_mean_size": 8.7}, "RPBE against r²SCAN+rVV10": {"on_each_member's_sign": {"agree": 2, "disagree": 0}, "on_each_pair's_order": {"agree": 1, "disagree": 0}, "mean_difference": -0.092, "mean_absolute_difference_as_percent_of_the_mean_size": 10.1, "mean_absolute_difference_in_changes_between_members_as_percent_of_their_mean_size": 14.7}}}, {"quantity": "adsorption energy, in eV", "methods_and_checks": ["Plane-wave PAW in the DFT code. Sites and paths were searched on a learned potential that was corrected to each member's first method, and were converged in every semilocal one, while any hybrid's values are single points. An adsorption energy is from the clean slab and the free atom, and is negative where the atom binds. Against 26 measured adsorption energies of metal atoms, nearly all on metals, r²SCAN+rVV10's median error is 26% (0.53 eV; always guessing the measured median gives 15%), and it binds too strongly in 21. That misses our mark of 10%."], "members": [{"member": "Ta(100)", "r²SCAN+rVV10": -4.537, "PBEsol": -4.477, "RPBE": -3.817}, {"member": "Ta(110)", "r²SCAN+rVV10": -4.035, "PBEsol": -3.963, "RPBE": -3.356}], "agreement": {"margin": 0.02, "all methods": {"on_each_member's_sign": {"agree": 2, "disagree": 0}, "on_each_pair's_order": {"agree": 1, "disagree": 0}}, "PBEsol against r²SCAN+rVV10": {"on_each_member's_sign": {"agree": 2, "disagree": 0}, "on_each_pair's_order": {"agree": 1, "disagree": 0}, "mean_difference": 0.066, "mean_absolute_difference_as_percent_of_the_mean_size": 1.5, "mean_absolute_difference_in_changes_between_members_as_percent_of_their_mean_size": 2.4}, "RPBE against r²SCAN+rVV10": {"on_each_member's_sign": {"agree": 2, "disagree": 0}, "on_each_pair's_order": {"agree": 1, "disagree": 0}, "mean_difference": 0.7, "mean_absolute_difference_as_percent_of_the_mean_size": 16.3, "mean_absolute_difference_in_changes_between_members_as_percent_of_their_mean_size": 8.2}}}]}